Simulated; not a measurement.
{"formula": "Pd4Au3Ga2", "space_group": "C2/m", "property": "plasma frequency and Fermi velocity", "method": {"name": "r²SCAN", "program": "The DFT code and BoltzTraP2 26.3.1", "known_error": "In our tests on 28 metals, its plasma frequencies missed the measured ones by 13% in the median and were mostly too high, most of all in the magnets Fe and FeSn, at 1.7 and 2.6 times the measured."}, "notes": ["BoltzTraP2 interpolated the bands from 2984 irreducible k-points. The sums over the Fermi surface are at 300 K, without spin–orbit coupling. The plasma frequency is Drude's, unscreened. All electrons are taken to have one mean free path λ, which isn't calculated. Correlations that make electrons heavier are left out."], "structure": {"cell": {"a": 8.57, "b": 3.881, "c": 8.678, "beta": 99.15}, "sites": [["Pd", "4i", 0.0181, 0, 0.3151], ["Pd", "4i", 0.3175, 0, 0.1198], ["Au", "2a", 0, 0, 0], ["Au", "4i", 0.3427, 0, 0.4469], ["Ga", "4i", 0.33, 0, 0.7834]], "relaxed_in": "r²SCAN", "starting_structure": "a calculated one from the Alexandria database"}, "values": {"plasma_frequency_eV": 5.87, "rms_fermi_velocity_1e5_m_per_s": 8.65, "resistivity_times_mean_free_path_1e-16_ohm_m2": 12.9, "lowest_plasma_frequency_eV": 4.02, "highest_plasma_frequency_eV": 7.06, "resistivity_times_mean_free_path_along_best_axis_1e-16_ohm_m2": 9.17, "resistivity_times_mean_free_path_along_worst_axis_1e-16_ohm_m2": 25.0}, "ground_state": {"method": "r²SCAN", "program": "dft", "energy_above_hull_meV_per_atom": 79, "magnetic_order": "none"}, "notes_on_the_results": {"notes": ["The plasma frequency is 7.06 eV at 5° from a, 6.12 along b and 4.02 at 5° from the normal to the ab plane, with a root mean square of 5.87. On their own k-mesh, these sums have 0.28 states per eV and atom at the Fermi level.", "The resistivity times λ is 9.17 × 10⁻¹⁶ Ω m² at 3° from a, 12.0 along b and 25.0 at 3° from the normal to the ab plane, with a harmonic mean of 12.9."]}, "run_times": {"this_property": ["r²SCAN single point with band energies, 9 runs (9 atoms, 300 k-points): from 17 s to 58 s (both of those: bands at 995 k-points) on 16 vCPUs, summing to 5.2 min.", "BoltzTraP2, band interpolation and Boltzmann transport, 4 runs (9 atoms, 5 bands): from 13 s (163 irreducible k-points) to 62 s (2,984 irreducible k-points) on 4 vCPUs (AMD EPYC), summing to 1.7 min.", "Together these used 91 vCPU-minutes."]}}